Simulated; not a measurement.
{"formula": "Sc4Sb2N", "space_group": "I4/mmm", "property": "magnetic ground state among collinear orders", "method": {"name": "r²SCAN", "program": "dft", "known_error": "On metals with no moment on V to Ni or in an f shell in our tests, it told rightly whether a magnet has a net moment or is an antiferromagnet in 4 of 7, gave moments to 7 of 18 that have no magnetic order, and made weak magnets' moments several times too large. Its competing phases and elements may have used any of our builds. Put on one zero, their energies agreed within 0.13 meV per atom in nine of ten, but about one magnetic run in fifty ended in another state."}, "notes": ["The moments are spins alone, and a site's is that within a sphere whose radius is about 0.4 of its atom's shortest bond.", "A label such as Sc1 counts that element's sites, in the structure's order.", "The values with spin–orbit coupling rest on a further run, with no atom moved and the spins started along c. All the others leave it out."], "caution": "Some of these results are doubtful; see the notes after them.", "values": {"magnetic_order": "ferromagnetic", "kind_of_order_is_decided_in_this_method": false, "net_moment_μB_per_formula_unit": 1.24, "magnetisation_T": 0.1, "site_moments_μB": {"Sc1": 0.13, "Sc2": 0.18}, "spin_polarisation_at_fermi_level_percent": -35, "with_spin_orbit": {"sizes_of_spin_moments_μB": {"Sc": 0.17}, "net_spin_moment_μB_per_formula_unit": 1.41}, "without_it_on_the_same_k_points": {"sizes_of_spin_moments_μB": {"Sc": 0.17}, "net_spin_moment_μB_per_formula_unit": 1.39}, "list_of_orders": [{"order": "parallel spins", "energy_meV_per_magnetic_atom": 0}, {"order": "no moments", "energy_meV_per_magnetic_atom": 6.1}]}, "structure": {"cell": {"a": 4.334, "c": 14.985}, "sites": [["Sc", "4c", 0, 0.5, 0], ["Sc", "4e", 0, 0, 0.157], ["Sb", "4e", 0, 0, 0.3546], ["N", "2a", 0, 0, 0]], "relaxed_in": "r²SCAN", "starting_structure": "a calculated one from the Alexandria database"}, "ground_state": {"method": "r²SCAN", "program": "dft", "energy_above_hull_meV_per_atom": 55}, "notes_on_the_results": {"notes": ["By their coarse meshes of k-points, the list's energies can be several meV off.", "The polarisation is averaged over about 0.1 eV, and is negative since it favours the minority spin.", "The magnetic order is undecided, since the lowest states are too close to rank with confidence. One of them has no moments, and the values are for another. The pairs that N bridges at over 140° are Sc–N–Sc at 4.33 Å (180°) and 4.71 Å (180°). DFT often gives a metal weak moments that the real one lacks, so this one's may not be real.", "No state is clearly lower than this one, of those found from nine collinear starts. The list's distances and energies, per Sc, are from rougher runs with fewer k-points, on the structure relaxed from parallel spins. With the two compared states relaxed and with the full k-points, the best other state lies 3.6 meV per Sc higher. One rougher run, whose opposed spins are slight within the atomic spheres, ended 0.9 meV per Sc above parallel spins, and isn't counted among the other states."]}}